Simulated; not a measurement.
{"formula": "BS", "space_group": "P-3m1", "property": "infrared spectrum", "method": {"name": "r²SCAN+rVV10, from the harmonic vibrations at Γ and the Born charges, with the response to a field in r²SCAN", "program": "dft", "known_error": "In our tests of r²SCAN on 200 measured infrared and Raman lines of 41 crystals, half of the frequencies were within 1.6% and nine in ten within 7%, soft ones worst, but no intensity was compared with a measurement."}, "notes": ["By symmetry, the optical modes are 2A1g + 2Eg, seen in Raman spectra alone; and A2u + Eu, seen in infrared spectra alone.", "Only a few kinds of bond are examined in naming a mode's motion, so it may also stretch others.", "The lines are at their harmonic, transverse frequencies. Stability away from Γ wasn't calculated. Intensities are areas, averaged over directions and for a mole of the formula as it's written. A relative one has the largest as 100, and is null where symmetry forbids the line. Brackets give the direction of the field that is absorbed. Only the main shares of the kinetic energy are given.", "The remaining notes are on the crystal's structure and ground state.", "The gap in r²SCAN+rVV10 is typically 20 to 30% too narrow, by our tests."], "values": {"infrared_active_lines": 2, "strongest_line_cm-1": 652, "its_intensity_km_per_mol": 338, "total_intensity_km_per_mol": 342, "highest_polar_longitudinal_frequency_cm-1": 707, "lines": [{"frequency_cm-1": 210, "symmetry": "Eg", "relative_intensity": null, "raman_active": true, "kinetic_energy": "S 84%, B 16%"}, {"frequency_cm-1": 321, "symmetry": "A1g", "relative_intensity": null, "raman_active": true, "kinetic_energy": "S 97%"}, {"frequency_cm-1": 652, "symmetry": "Eu (⊥ c)", "relative_intensity": 100, "raman_active": false, "kinetic_energy": "B 75%, S 25%", "motion": "shifts B₂ groups"}, {"frequency_cm-1": 686, "symmetry": "Eg", "relative_intensity": null, "raman_active": true, "kinetic_energy": "B 84%, S 16%", "motion": "turns B₂ groups"}, {"frequency_cm-1": 706, "symmetry": "A2u (∥ c)", "relative_intensity": 1, "raman_active": false, "kinetic_energy": "B 75%, S 25%", "motion": "shifts B₂ groups"}, {"frequency_cm-1": 1045, "symmetry": "A1g", "relative_intensity": null, "raman_active": true, "kinetic_energy": "B 97%", "motion": "stretches B–B"}]}, "structure": {"cell": {"a": 3.051, "c": 6.908}, "sites": [["B", "2c", 0, 0, 0.1229], ["S", "2d", "1/3", "2/3", 0.2437]], "relaxed_in": "r²SCAN+rVV10", "starting_structure": "a calculated one from the Alexandria database"}, "ground_state": {"method": "r²SCAN+rVV10", "program": "dft", "energy_above_hull_meV_per_atom": 0, "magnetic_order": "none"}, "notes_on_the_results": {"notes": ["The Born charges, as means over directions and each element's atoms, are 0.85 for B and −0.85 for S. A line's dipole needn't follow from the mean Born charges, since their principal values run from 0.18 to 1.18 for B and from −1.18 to −0.18 for S."]}, "run_times": {"this_property": ["r²SCAN+rVV10 finite-difference Γ-point phonons with their ground state (4 atoms, 243 k-points): 15 s on 4 vCPUs (Intel Xeon).", "r²SCAN DFPT permittivity and Born charges with their ground state (4 atoms, 243 k-points, further k-points of its own for the field's response): 14 s on 4 vCPUs (Intel Xeon).", "Together these used 1.9 vCPU-minutes."]}}